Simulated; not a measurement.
{"formula": "Zn2In3", "space_group": "P6_3/mmc", "property": "optical response and colour of a metal", "method": {"name": "r²SCAN", "program": "dft", "known_error": "In our tests on 21 metals, its reflectance near 633 nm missed the measured one by 4 percentage points in the median, but by 19 to 28 in copper, TiN and AuAl₂, and in an earlier test by 38 in VN."}, "notes": ["The spectrum is that of independent particles, without local fields or spin–orbit coupling. The free electrons' damping isn't calculated, but taken as 0.1 eV. The transitions between bands are smeared by 0.1 eV, and their lifetimes, which would smooth peaks and dips, are left out.", "A reflectance is a flat surface's at normal incidence, and the colour is that of its mirror reflection in daylight. They and ε are means over polarisations. The film is free-standing and has that mean ε, and the sunlight is AM1.5G. The sphere is far smaller than the wavelength, and a value for a range is a mean over photon energy.", "The lowest plasmon is taken as the first energy at which ε₁ rises through zero with an ε₂ under 2, or under 5 if that zero is sharp. The strongest peak of energy loss can lie far higher. Over 8 eV ε₁ often grazes zero, so the plasmon can be many eV wide, and another zero could have counted. Its energy hasn't been tested against measurement."], "structure": {"cell": {"a": 4.495, "c": 12.833}, "sites": [["Zn", "4f", "1/3", "2/3", 0.1505], ["In", "2b", 0, 0, 0.25], ["In", "4f", "1/3", "2/3", 0.5697]], "relaxed_in": "r²SCAN", "starting_structure": "a guess, made by putting other elements into another crystal's structure, and relaxing or resizing it with learned potentials"}, "values": {"unscreened_plasma_energy_of_free_electrons_eV": 6.7, "least_unscreened_plasma_energy_over_polarisations_eV": 6.5, "polarisation_of_plasmon_and_onset": "none, as they are those of the mean ε", "lowest_plasmon_eV": 11.26, "interband_onset_eV": null, "reflectance_percent": {"450 nm": 84, "550 nm": 84, "633 nm": 84, "650 nm": 84}, "permittivity_at_633_nm": {"ε1": -34, "ε2": 22}, "interband_ε2": {"0.5 eV": 154, "0.75 eV": 91, "1 eV": 77, "1.25 eV": 68, "1.5 eV": 48, "2 eV": 21, "3 eV": 7.3, "5 eV": 2.1}, "plasmonic_quality_−ε1/ε2_at_633_nm": 1.5, "colour_CIELAB": {"L*": 94, "a*": -1, "b*": 0, "C*": 1}, "sunlight_absorbed_by_an_opaque_piece_percent": 16, "daylight_through_a_10_nm_film_percent": 14, "width_of_hyperbolic_range_eV": 0.0, "absorption_of_a_small_sphere_in_water_um2_per_um3": {"400 to 700 nm": 6.3, "700 to 1350 nm": 1.5}, "mean_interband_ε2_from_800_to_2500_nm": 82}, "ground_state": {"method": "r²SCAN", "program": "dft", "energy_above_hull_meV_per_atom": 15, "magnetic_order": "none"}, "notes_on_the_results": {"notes": ["The free electrons' plasma energy is 6.70 eV (6.8 across c and 6.5 along c). With the transitions between bands, the lowest plasmon lies at 11.26 eV, where the mean ε₁ rises through zero and ε₂, with the free electrons' part, is 0.32.", "The mean ε₂ of the transitions between bands is already over 1 at 0.3 eV, the lowest energy that is looked at, so no onset is given. A clear window, in which it stays under 1 just above the plasmon, is looked for only where the plasmon lies under 5 eV.", "At 633 nm, depending on the polarisation, it reflects 83% across c and 85% along c, a contrast of 2 points.", "The absorption of a small sphere of it in water has no strong, clear peak between 0.5 and 5 eV, but rises to 112 μm² per μm³ by 5 eV. The sphere's plasmon needs ε₁ near −3.5 and a small ε₂."]}, "run_times": {"this_property": ["r²SCAN single point with independent-particle optics (10 atoms, 400 k-points, 130 bands, k·p interpolation between the k-points): 1.9 min on 4 vCPUs (AMD EPYC)."]}}